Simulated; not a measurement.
{"formula": "PdPtAuZn", "space_group": "P4mm", "property": "Mössbauer parameters", "of": {"nucleus": "197Au"}, "method": {"name": "r²SCAN", "program": "dft", "known_error": "Those of linear gold(I) were 11 to 38% too small, and those of square-planar gold(III) up to 1.9 mm/s off, most of all where the measured one is near zero."}, "notes": ["Spin–orbit coupling is left out, which can move the gradients at and beside Pt and Au. In our tests it moved some heavy elements' by next to nothing, and Bi's in Bi₂Se₃ by over half."], "structure": {"cell": {"a": 2.906, "c": 7.169}, "sites": [["Pd", "1a", 0, 0, 0], ["Pt", "1a", 0, 0, 0.4456], ["Au", "1b", 0.5, 0.5, 0.7263], ["Zn", "1b", 0.5, 0.5, 0.2223]], "relaxed_in": "r²SCAN", "starting_structure": "a calculated one from the Alexandria database"}, "values": {"sites": {"Au": {"isomer_shift_mm_per_s": null, "quadrupole_splitting_mm_per_s": -0.11, "Vzz_1e21_V_per_m2": -1.06, "asymmetry": 0, "Vzz_axis": "along c"}}}, "ground_state": {"method": "r²SCAN", "program": "dft", "energy_above_hull_meV_per_atom": 25, "magnetic_order": "none"}, "notes_on_the_results": {"notes": ["The parameters are for atoms at rest. Velocities are for the γ ray of 77.3 keV. The splitting has the sign of eQVzz, for the ground level's tabulated quadrupole moment Q of +547 mb (Stone, IAEA, INDC(NDS)-0833, 2021).", "At Au the isomer shift comes out as −0.17 mm/s.", "By Löwdin's projections in the DFT code, Au's d orbitals hold 9.74 electrons, and dxy + dx²−y² − (dxz + dyz)/2 − dz² is +0.01, with z along the axis of Vzz. These counts move charge from anions to cations, so they compare only between sites with like neighbours, and to about 0.03 electron. A positive imbalance makes Vzz more positive, but uneven p orbitals, which aren't counted, often outweigh it.", "The isomer shift is against a source in Pt, from the density at the nucleus by a straight line that is fitted to the measured shifts of 12 sites. It misses those by nearly a fifth of their range, so the shift isn't given as a value."]}, "run_times": {"this_property": ["r²SCAN single point with electric field gradients (4 atoms, 15,884 k-points): 2.1 min on 4 vCPUs (Intel Xeon).", "r²SCAN single point with electric field gradients on a coarser k-mesh as a check (4 atoms, 6,272 k-points): 55 s on 4 vCPUs (Intel Xeon).", "r²SCAN single point (4 atoms, 3,468 k-points): 39 s on 4 vCPUs (AMD EPYC).", "Together these used 15 vCPU-minutes."]}}